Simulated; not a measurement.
{"step": "Ga–H → H in one of that atom's back bonds", "site": "a dangling bond on Ga, backed by two As and one O", "place": "0.8 Å into the GaAs from interface 1, the upper cation-terminated (001) face of GaAs under Al₂O₃", "stack": "Al₂O₃ on Ga-terminated GaAs(001)", "model": "The clean cell has 257 atoms and is 11.3 × 11.3 Å in the plane. It repeats 18 Å of GaAs and 13 Å of amorphous Al₂O₃, with no vacuum. The cell is a periodic stack of 18 Å of GaAs(001), at its own r²SCAN lattice in the plane, and 13 Å of amorphous Al₂O₃, of about 3.2 g/cm³. The channel's two faces have 31 Ga–O and 2 Ga–H bonds. The film has just enough oxygen to close every shell. The learned potentials NEP89 and PET-MAD melted the film and cooled it over about 140 ps, with restraints that kept the faces' chosen bonds, the layers and a small dipole, and kept it from crystallising. It was chosen from several such quenches for a clean gap and a weak field in the channel, in r²SCAN. r²SCAN made and undid 24 defects in it, to let it settle, and relaxed its atoms and its period. A real interface has many local structures, and this is only one model.", "method": "Plane-wave PAW DFT in our DFT code, with waves that fade out about a cutoff of 510 eV and end at 561, the one k-point (¼, ¼, ¼) and 0.01 eV of Gaussian smearing. A model of springs sketched routes for this step, with its possible partners and the sides from which they meet. A learned potential followed those, and proposed 2 routes. The meta-GGA r²SCAN took a single point at each one's top, and relaxed the ends of each, with all atoms free in a fixed lattice. It ran a climbing-image nudged elastic band of five inner images on 2 of them, and the one with about the lowest top is given, with a preference for the named bonds and for low ends. The screened hybrid HSE06 then relaxed that route's ends and band again. The values in the double range-separated hybrid HISS are single points on HSE06's structures. The values in the GGA RPBE are single points on r²SCAN's structures. The periodic images of each stage's fitted dipole are removed by this study's own model of layered dielectrics. Every functional's start, top and end were solved with a search for lower electronic states. This is one step at one site of one model, and another mechanism can be lower. The energies have no vibrations, tunnelling or temperature.", "known_errors": "Against 10 measured activation energies of H₂'s reaction with dangling bonds and of the H's loss, with zero-point terms, HSE06 was 0.35 eV off on average (16% of their size). That missed our marks, but beat predicting no change between like cases. The others' mean misses were: HISS 0.36 eV (17%), r²SCAN 0.39 eV (18%). At the Si and Ge of a channel, its barriers counted from H₂ in the gas were on average 0.33 eV too low (21%), and its energies to free an H atom 0.48 eV too high (18%). Some of the measured barriers count from H₂ dissolved in the oxide, which could move that first error by 0.1 eV (6%) either way. Those are all in Si, SiGe, SiC or SiO₂, and no other material's, passivant's or step's energy was checked. In 162 cases drawn at random, a wider search from another seed found a top over 0.1 eV lower in r²SCAN for 11, by up to 1.05 eV (65% of its barrier). In 124 cases, VASP's r²SCAN barrier on the same structures differed by 0.01 eV on average (0.9%).", "conventions": "The reaction energy is the end's less the start's. Each is this route's own local minimum, with the reactants or the products side by side, and their lowest form can lie well under it. Atoms keep their numbers in the clean stack, but for added ones and the site's own H, which follow those, and z runs across the layers. Each near atom is given in one periodic image, so a bond may cross the cell's edge. An IAO charge is an atom's charge in our DFT code's intrinsic atomic orbitals.", "bonds_in_HSE06": {"broken": ["As92–Ga103"], "formed": ["As92–H258"]}, "barrier_eV": {"HSE06": 1.89, "HISS": 2.1, "r²SCAN": 1.78, "RPBE": 1.6}, "reverse_barrier_eV": {"HSE06": 0.36, "HISS": 0.38, "r²SCAN": 0.28, "RPBE": 0.32}, "reaction_energy_eV": {"HSE06": 1.53, "HISS": 1.71, "r²SCAN": 1.49, "RPBE": 1.28}, "agreement_of_the_functionals": {"spread_of_the_barrier": "0.50 eV, or 26% of HSE06's barrier", "all_give_the_reaction_energy_one_sign": true}, "paths": {"HSE06": {"distance_along_it_angstrom": [0.0, 0.49, 0.95, 1.45, 1.94, 2.46, 2.89], "uncorrected_energy_eV": [0.0, 0.09, 0.44, 1.34, 1.89, 1.6, 1.53], "lengths_angstrom": {"As92–Ga103": [2.41, 2.4, 2.45, 2.75, 3.02, 3.26, 3.4], "As92–H258": [3.41, 3.16, 2.75, 2.34, 1.93, 1.58, 1.53]}}, "r²SCAN": {"distance_along_it_angstrom": [0.0, 0.46, 0.9, 1.39, 1.93, 2.52, 2.81], "uncorrected_energy_eV": [0.0, 0.07, 0.38, 1.21, 1.78, 1.53, 1.49], "lengths_angstrom": {"As92–Ga103": [2.41, 2.4, 2.45, 2.72, 3.02, 3.29, 3.36], "As92–H258": [3.41, 3.18, 2.81, 2.39, 1.96, 1.58, 1.55]}}}, "hydrogen's_vibrations_in_r²SCAN": {"moving_atoms_with_all_others_held": ["H258"], "harmonic_modes_per_cm": {"start": [609, 691, 1810], "top": ["574i", 658, 1670], "end": [510, 631, 1904]}, "zero_point_energy_to_add_eV": {"barrier": {"H": -0.049, "D": -0.034}, "reverse_barrier": {"H": -0.044, "D": -0.031}, "reaction_energy": {"H": -0.004, "D": -0.003}}}, "rates": {"about": "Estimates as (kT/h) exp(−barrier/kT), with any zero-point term above, and with no entropy or tunnelling. They are for atoms that already lie as at that end, so the supply of a reactant isn't in them. A barrier under 0.15 eV has none, nor has a path with no top between its ends, or an end that is held or that lies over a dip. The isotope ratio is from the harmonic partition functions of the modes above. An error of 0.1 eV is a factor of 18 at 125 °C, and of 6 at 400 °C.", "forward at 125 °C": {"log10_per_second": {"HSE06": -10.4, "HISS": -13.0, "r²SCAN": -9.0, "RPBE": -6.7}, "spread_in_decades": 6.3, "rate_over_that_with_D_for_every_moving_H": 1.7}, "forward at 400 °C": {"log10_per_second": {"HSE06": -0.6, "HISS": -2.2, "r²SCAN": 0.2, "RPBE": 1.5}, "spread_in_decades": 3.7, "rate_over_that_with_D_for_every_moving_H": 1.5}, "reverse at 125 °C": {"log10_per_second": {"HSE06": 8.9, "HISS": 8.7, "r²SCAN": 9.9, "RPBE": 9.4}, "spread_in_decades": 1.2, "rate_over_that_with_D_for_every_moving_H": 1.7}, "reverse at 400 °C": {"log10_per_second": {"HSE06": 10.8, "HISS": 10.6, "r²SCAN": 11.4, "RPBE": 11.1}, "spread_in_decades": 0.8, "rate_over_that_with_D_for_every_moving_H": 1.5}}, "electrons_in_HSE06": {"gap of GaAs, eV": 1.25, "start": {"iao_charges": {"H258": -0.15, "Ga103": 0.43, "As92": -0.12}}, "top": {"iao_charges": {"H258": -0.01, "Ga103": 0.3, "As92": -0.08}, "localised orbitals over the valence edge of GaAs": [{"eV": 0.29, "spin": "both", "filling": 1.0, "largest_shares": {"As92": 0.23, "Ga103": 0.19, "H258": 0.1, "As93": 0.06}}]}, "end": {"iao_charges": {"H258": -0.03, "Ga103": 0.28, "As92": 0.04}, "localised orbitals over the valence edge of GaAs": [{"eV": -0.12, "spin": "both", "filling": 1.0, "largest_shares": {"Ga103": 0.28, "As93": 0.19}}]}}, "ends_in_HSE06": {"start": [{"atom": "H258", "bonds_angstrom": {"Ga103": 1.578}}, {"atom": "Ga103", "bonds_angstrom": {"H258": 1.578, "O106": 1.926, "As92": 2.413, "As93": 2.439}, "bond_angles_degrees": [101.1, 101.8, 112.0, 112.2, 114.5, 115.8]}, {"atom": "As92", "bonds_angstrom": {"Ga103": 2.413, "Ga84": 2.415, "Ga87": 2.467, "Ga100": 2.643}, "bond_angles_degrees": [99.0, 105.9, 108.7, 110.8, 112.3, 118.2]}], "end": [{"atom": "H258", "bonds_angstrom": {"As92": 1.532, "Ga103": 1.903}, "bond_angles_degrees": [163.7]}, {"atom": "Ga103", "bonds_angstrom": {"H258": 1.903, "O106": 2.067, "As93": 2.54}, "bond_angles_degrees": [84.2, 93.6, 102.7]}, {"atom": "As92", "bonds_angstrom": {"H258": 1.532, "Ga84": 2.43, "Ga87": 2.494, "Ga100": 2.636}, "bond_angles_degrees": [93.4, 98.6, 108.0, 113.1, 115.3, 123.0]}]}, "near_atoms_in_HSE06_angstrom": {"start": {"H258": [0.68, -1.09, 0.8], "Ga103": [1.27, -0.02, -0.19], "As92": [-0.35, 1.35, -1.34], "O106": [2.31, 1.32, 0.72], "O112": [-0.04, 2.54, 1.41], "O110": [-1.52, -1.97, 1.77], "O211": [0.57, 0.2, 2.99], "Ga84": [-1.57, -0.15, -2.79], "Ga100": [-1.71, 2.74, 0.45], "Al137": [1.46, 1.77, 2.31], "Al181": [0.03, -1.81, 2.85], "As93": [2.64, -1.41, -1.66], "Ga98": [-1.97, -3.13, 0.37], "O107": [-3.45, 1.83, 0.67], "Ga87": [1.2, 2.76, -2.64], "O242": [2.04, -2.07, 2.84], "Ga104": [3.85, 2.18, 0.11], "O179": [2.99, 1.06, 3.16], "Al147": [2.88, -0.65, 3.57], "O105": [2.65, -4.07, 0.65], "Ga102": [3.87, -2.96, -0.34], "O114": [4.36, -2.16, 1.23], "O233": [0.0, -3.62, 3.45], "As91": [-2.77, 4.12, -1.46], "Al200": [3.2, -3.41, 2.27]}, "top, those over 0.1 Å from the start": {"H258": [0.0, 0.0, 0.0], "Ga103": [1.56, -0.36, 0.2]}, "end, those over 0.1 Å from the start": {"H258": [0.17, 0.41, -0.59], "Ga103": [1.44, -0.58, 0.42], "As92": [-0.52, 1.48, -1.44]}}, "other_routes_in_r²SCAN": ["Its top lies 0.10 eV under the given one's."], "run_times": ["r²SCAN relaxation in our DFT code (257 atoms): 99 s on 16 vCPUs (AMD EPYC).", "r²SCAN single point with a search for lower states in our DFT code (257 atoms): 109 s on 32 vCPUs (AMD EPYC).", "sketches of the reaction's routes from a model of springs: 4 s on 2 vCPUs (AMD EPYC).", "searches for saddles and their ends with a learned potential, and not DFT (257 atoms): 18 s on one shared H100.", "r²SCAN single point in our DFT code, 2 runs (257 atoms): 116 to 152 s each on 16 vCPUs (Intel Xeon, Intel Xeon 6975P-C).", "r²SCAN relaxation of a reaction's end in our DFT code, 4 runs (257 atoms): 231 to 672 s each on 16 vCPUs (Intel Xeon).", "r²SCAN elastic band in our DFT code, 2 runs (257 atoms): 955 to 1,317 s each on 32 vCPUs (AMD EPYC, Intel Xeon).", "r²SCAN single point with a search for lower states in our DFT code, 3 runs (257 atoms): 19 to 22 s each on one H100.", "HSE06 relaxation in our DFT code (257 atoms): 25 s on one H200.", "HSE06 single point with a search for lower states in our DFT code (257 atoms): 46 s on one H200.", "HSE06 relaxation of a reaction's end in our DFT code (257 atoms): 279 s on 32 vCPUs (AMD EPYC 9755).", "HSE06 relaxation of a reaction's end in our DFT code (257 atoms): 16 s on one H100.", "HSE06 elastic band in our DFT code (257 atoms): 117 s on one H100.", "HSE06 single point with a search for lower states in our DFT code, 2 runs (257 atoms): 1,631 to 2,599 s each on 32 vCPUs (Intel Xeon).", "HSE06 single point with a search for lower states in our DFT code (257 atoms): 64 s on one H100.", "HISS single point with a search for lower states in our DFT code (257 atoms): 77 s on one H100.", "HISS single point with a search for lower states in our DFT code (257 atoms): 120 s on one H200.", "HISS single point with a search for lower states in our DFT code, 2 runs (257 atoms): 1,409 to 1,952 s each on 32 vCPUs (AMD EPYC, Intel Xeon).", "RPBE single point with a search for lower states in our DFT code, 3 runs (257 atoms): 14 to 17 s each on one H100.", "RPBE single point with a search for lower states in our DFT code (257 atoms): 240 s on 32 vCPUs (Intel Xeon).", "r²SCAN displacements of hydrogen in our DFT code, 3 runs (257 atoms): 277 to 572 s each on 16 vCPUs (AMD EPYC, Intel Xeon)."]}